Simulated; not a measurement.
{"formula": "Na2Ba", "space_group": "P6_3/mmc", "property": "relaxed structure and formation energy", "method": {"name": "r²SCAN", "program": "dft", "known_error": "On alloys and other crystals with few anions or none in our tests, it missed measured formation enthalpies by 0.05 eV per atom and volumes by 1.5% on average. Its competing phases and elements may have used one too. Put on one zero, their energies agreed within 0.13 meV per atom in nine of ten, but about one magnetic run in fifty ended in another state."}, "notes": ["A learned potential took the relaxation's first steps, and DFT finished it. No distortion of lower symmetry was looked for, except any that an order of spins or orbitals brings, so the crystal may be unstable against one.", "The hull is built from a list of measured and predicted phases of these elements, in the same method. Most of those were relaxed by a learned potential and then loosely by DFT, which in a few left the potential's cell as it was.", "The states at the Fermi level are averaged over about 0.1 eV.", "A label such as Na1 counts that element's sites, in the structure's order.", "The formation energy is relative to bcc Na and bcc Ba.", "Our list of phases has no other structure of this formula, so none was compared."], "values": {"formation_energy_eV_per_atom": -0.022, "energy_above_hull_meV_per_atom": 0, "cohesive_energy_eV_per_atom": 1.42, "band_gap_eV": 0.0, "states_at_fermi_level_per_eV_per_atom": 0.7, "unenhanced_sommerfeld_coefficient_mJ_per_K2_per_mol_of_atoms": 1.64, "density_g_per_cm3": 2.15, "volume_Å3_per_atom": 47.12, "magnetic_order": "none", "dimensions_of_bonding": 3, "is_polar": false, "nearest_neighbours_Å": {"Na–Na": 3.66, "Na–Ba": 4.27}, "neighbours": {"Na1": "6 Na at 3.68 Å and 6 Ba at 4.33 Å [icosahedron]", "Na2": "6 Na (2 at 3.66, 2 at 3.68 and 2 at 3.74 Å) and 6 Ba (2 at 4.27 and 4 at 4.33 Å) [icosahedron]", "Ba": "12 Na (3 at 4.27 and 9 at 4.33 Å) and 4 Ba at 4.51 Å"}, "lowest_mixture_of_other_formulas": [{"formula": "NaBa", "space_group": "Fd-3m", "share_of_atoms": 0.667, "formation_energy_eV_per_atom": -0.028, "structure_is_from": "the Materials Project"}, {"formula": "Na", "share_of_atoms": 0.333}], "energy_above_that_mixture_meV_per_atom": -4}, "measured": ["Measured at an unlisted temperature: a = 7.393 Å and c = 11.999 Å (Zeitschrift für Naturforschung B 49, 189, 1994; COD 7221378). The relaxed volume is 0.5% smaller. In the measured cell, the relaxed fractional coordinates put every atom within 0.03 Å of its measured place.", "Measured: volume 47.33 Å³/atom (diffraction)."], "structure": {"cell": {"a": 7.4, "c": 11.923}, "sites": [["Na", "2a", 0, 0, 0], ["Na", "6h", 0.1686, 0.3372, 0.25], ["Ba", "4f", "1/3", "2/3", 0.561]], "relaxed_in": "r²SCAN", "before_relaxation": {"source": "a measured one from the Crystallography Open Database", "space_group": "P6_3/mmc", "cell": {"a": 7.393, "c": 11.999}, "sites": [["Na", "2a", 0, 0, 0], ["Na", "6h", 0.1707, 0.3414, 0.25], ["Ba", "4f", "1/3", "2/3", 0.562]]}}, "notes_on_the_results": {"notes": ["The relaxed crystal is itself among the listed phases, one from the Materials Project, and the Materials Project or the COD lists a sample in its space group.", "Weak moments appear on a coarse mesh of k-points, but not on the finest."]}, "run_times": {"relaxation_and_ground_state": ["r²SCAN single point, 8 runs (12 atoms): from 11 s (75 k-points, light settings) to 1.8 min (75 k-points, spin-polarised, light settings) on 4 vCPUs (AMD EPYC), summing to 5.1 min.", "r²SCAN single point, 2 runs (24 atoms, 54 k-points, spin-polarised, light settings): 21 to 27 s each on 16 vCPUs (AMD EPYC).", "r²SCAN relaxation, 4 runs (12 atoms): from 11 s (245 k-points, 2 steps) to 26 s (245 k-points, spin-polarised, 2 steps) on 16 vCPUs (AMD EPYC), summing to 82 s.", "r²SCAN single point (12 atoms, 75 k-points, spin-polarised, light settings): 3.8 min on 4 vCPUs (AMD EPYC).", "r²SCAN single point with band energies (12 atoms, 108 k-points, bands at 60 k-points): 13 s on 16 vCPUs (AMD EPYC).", "Together these used 74 vCPU-minutes."]}}